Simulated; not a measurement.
{"formula": "CaLu2O4", "space_group": "Fd-3m", "property": "band gap under pressure", "method": {"name": "r²SCAN, from cells of slightly less and more volume with the shape and atoms relaxed, at 0 K", "program": "dft", "known_error": "In our tests of r²SCAN on nine mostly stiff crystals without moments, the gap's dE/d ln V was on average 1.0 eV from the measured one and its dE/dP 7 meV per GPa, though a soft crystal's error per GPa can be many times that."}, "notes": ["The remaining notes are on the crystal's structure and ground state.", "The gap in r²SCAN is typically 20 to 30% too narrow, by our tests."], "values": {"gap_slope_with_pressure_meV_per_GPa": 28.0, "gap_slope_with_log_volume_eV": -3.65, "least_direct_gap_slope_with_log_volume_eV": -3.42, "hydrostatic_bulk_modulus_GPa": 130}, "structure": {"origin_choice": 2, "cell": {"a": 9.426}, "sites": [["Ca", "8a", 0.125, 0.125, 0.125], ["Lu", "16d", 0.5, 0.5, 0.5], ["O", "32e", 0.2638, 0.2638, 0.2638]], "relaxed_in": "r²SCAN", "starting_structure": "a calculated one from the Open Quantum Materials Database"}, "ground_state": {"method": "r²SCAN", "program": "dft", "energy_above_hull_meV_per_atom": 36, "band_gap_eV": 4.24, "magnetic_order": "none"}, "notes_on_the_results": {"notes": ["With 2% less and more volume (steps of 0.02 in ln V), and the shape and atoms relaxed, the pressure changes by +2.71 and −2.50 GPa, which is a bulk modulus of 130 GPa.", "The r²SCAN gap changes by +72 meV when squeezed and by −74 meV when stretched, so dE/d ln V is −3.65 eV and dE/dP is 28.0 meV per GPa.", "The least direct gap changes by +68 meV when squeezed and by −69 meV when stretched, so its dE/d ln V is −3.42 eV and its dE/dP is 26.2 meV per GPa."]}, "run_times": {"this_property": ["r²SCAN relaxation in a fixed cell, 2 runs (14 atoms, 6×6×6 k-mesh): 6 s (1 step) and 9 s (3 steps) on 16 vCPUs (AMD EPYC).", "r²SCAN relaxation in a fixed cell (14 atoms, 6×6×6 k-mesh, 3 steps): 20 s on 4 vCPUs (AMD EPYC).", "r²SCAN single point with band energies, 3 runs (14 atoms, 4×4×4 k-mesh, bands at 22 k-points): 9 to 11 s each on 4 vCPUs (AMD EPYC), summing to 30 s.", "Together these used 7.3 vCPU-minutes."]}}